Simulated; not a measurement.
{"series": "The ions of MoOₙ(Me-amd)2, in the gas", "what_changes": "the number of O ligands, n", "about": "These values are gathered from the members' own records, and the series may have further members that aren't given here. A pair of members is compared in the methods that have both. The methods disagree on it if two put it in opposite orders, each by more than any stated margin, and it's otherwise too close to tell if one is within that margin. Signs are counted likewise. A percentage is null where the mean size is within the margin. Agreement between methods doesn't show that they're right.", "quantities": [{"quantity": "the vertical ionisation energy, in eV", "methods_and_checks": ["Single points in PySCF, in a triple-zeta basis with diffuse functions (quadruple zeta for CCSD(T)), on ωB97X-D3(BJ) structures, with a shared spin–orbit shift and, unless the value is vertical, zero-point energy. A member may never have been made. The check that follows covers only the members that are marked as within it. On 24 measured vertical ionisation energies of transition metals' compounds (d⁰ and d¹⁰ halides and oxides, metallocenes and two carbonyls), ωB97M-V is off by a mean of 0.22 eV (2.3%), which passes the limit of 5% that was set beforehand, as do its trends."], "members": [{"member": "Mo(Me-amd)2", "ωB97M-V": 5.88, "PBE0-D3(BJ)": 5.69, "r²SCAN-D4": 5.5, "B2GP-PLYP-D3(BJ)": 5.67}, {"member": "MoO(Me-amd)2", "ωB97M-V": 5.94, "PBE0-D3(BJ)": 5.69, "r²SCAN-D4": 5.54, "B2GP-PLYP-D3(BJ)": 5.65}, {"member": "MoO2(Me-amd)2", "ωB97M-V": 7.77, "PBE0-D3(BJ)": 7.51, "r²SCAN-D4": 7.27, "B2GP-PLYP-D3(BJ)": 7.77}], "agreement": {"margin": 0.05, "all methods": {"on_each_member's_sign": {"agree": 3, "disagree": 0}, "on_each_pair's_order": {"agree": 2, "disagree": 0, "too_close_to_tell": 1}}, "PBE0-D3(BJ) against ωB97M-V": {"on_each_member's_sign": {"agree": 3, "disagree": 0}, "on_each_pair's_order": {"agree": 2, "disagree": 0, "too_close_to_tell": 1}, "mean_difference": -0.233, "mean_absolute_difference_as_percent_of_the_mean_size": 3.6, "mean_absolute_difference_in_changes_between_members_as_percent_of_their_mean_size": 3.7}, "r²SCAN-D4 against ωB97M-V": {"on_each_member's_sign": {"agree": 3, "disagree": 0}, "on_each_pair's_order": {"agree": 2, "disagree": 0, "too_close_to_tell": 1}, "mean_difference": -0.427, "mean_absolute_difference_as_percent_of_the_mean_size": 6.5, "mean_absolute_difference_in_changes_between_members_as_percent_of_their_mean_size": 6.3}, "B2GP-PLYP-D3(BJ) against ωB97M-V": {"on_each_member's_sign": {"agree": 3, "disagree": 0}, "on_each_pair's_order": {"agree": 2, "disagree": 0, "too_close_to_tell": 1}, "mean_difference": -0.167, "mean_absolute_difference_as_percent_of_the_mean_size": 2.6, "mean_absolute_difference_in_changes_between_members_as_percent_of_their_mean_size": 15.3}}}, {"quantity": "the adiabatic ionisation energy, in eV", "methods_and_checks": ["Single points in PySCF, in a triple-zeta basis with diffuse functions (quadruple zeta for CCSD(T)), on ωB97X-D3(BJ) structures, with a shared spin–orbit shift and, unless the value is vertical, zero-point energy. A member may never have been made. Each ion has the lowest form that any start reached. Other isomers weren't searched for, and may lie lower. The check that follows covers only the members that are marked as within it. On 23 measured adiabatic ionisation energies of transition metals' compounds (small oxides, carbonyls, Cp compounds and three monofluorides), ωB97M-V is off by a mean of 0.22 eV (2.9%), which passes the limit of 5% that was set beforehand, as do its trends."], "members": [{"member": "Mo(Me-amd)2", "ωB97M-V": 5.44, "PBE0-D3(BJ)": 5.38, "r²SCAN-D4": 5.31, "B2GP-PLYP-D3(BJ)": 5.34}, {"member": "MoO(Me-amd)2", "ωB97M-V": 5.76, "PBE0-D3(BJ)": 5.5, "r²SCAN-D4": 5.4, "B2GP-PLYP-D3(BJ)": 5.52}, {"member": "MoO2(Me-amd)2", "ωB97M-V": 7.39, "PBE0-D3(BJ)": 7.23, "r²SCAN-D4": 7.16, "B2GP-PLYP-D3(BJ)": 7.41}], "agreement": {"margin": 0.05, "all methods": {"on_each_member's_sign": {"agree": 3, "disagree": 0}, "on_each_pair's_order": {"agree": 3, "disagree": 0}}, "PBE0-D3(BJ) against ωB97M-V": {"on_each_member's_sign": {"agree": 3, "disagree": 0}, "on_each_pair's_order": {"agree": 3, "disagree": 0}, "mean_difference": -0.16, "mean_absolute_difference_as_percent_of_the_mean_size": 2.6, "mean_absolute_difference_in_changes_between_members_as_percent_of_their_mean_size": 10.3}, "r²SCAN-D4 against ωB97M-V": {"on_each_member's_sign": {"agree": 3, "disagree": 0}, "on_each_pair's_order": {"agree": 3, "disagree": 0}, "mean_difference": -0.24, "mean_absolute_difference_as_percent_of_the_mean_size": 3.9, "mean_absolute_difference_in_changes_between_members_as_percent_of_their_mean_size": 11.8}, "B2GP-PLYP-D3(BJ) against ωB97M-V": {"on_each_member's_sign": {"agree": 3, "disagree": 0}, "on_each_pair's_order": {"agree": 3, "disagree": 0}, "mean_difference": -0.107, "mean_absolute_difference_as_percent_of_the_mean_size": 1.9, "mean_absolute_difference_in_changes_between_members_as_percent_of_their_mean_size": 13.3}}}, {"quantity": "the adiabatic electron affinity, in eV", "methods_and_checks": ["Single points in PySCF, in a triple-zeta basis with diffuse functions (quadruple zeta for CCSD(T)), on ωB97X-D3(BJ) structures, with a shared spin–orbit shift and, unless the value is vertical, zero-point energy. A member may never have been made. Each ion has the lowest form that any start reached. Other isomers weren't searched for, and may lie lower. The check that follows covers only the members that are marked as within it. On 36 measured adiabatic electron affinities of transition metals' compounds (mostly oxides and carbonyls, with only two halides), ωB97M-V is off by a mean of 0.20 eV (9.8%), which passes the limit of 12% that was set beforehand, as do its trends."], "members": [{"member": "Mo(Me-amd)2", "note": "Mo(Me-amd)2⁻ has 2 new Mo–C contacts at a bonding distance (2.08 Å). So this value isn't comparable with an intact ion's. In ωB97M-V the anion lies above the neutral and a free electron, so it's at best metastable. In the reference determinant of B2GP-PLYP-D3(BJ), Mo(Me-amd)2⁻ is a mixture of spins (⟨S²⟩ is 1.20, against 0.75 for a pure doublet), which makes B2GP-PLYP-D3(BJ) less sure.", "ωB97M-V": -0.81, "PBE0-D3(BJ)": -0.69, "r²SCAN-D4": -0.41, "B2GP-PLYP-D3(BJ)": -0.49}, {"member": "MoO(Me-amd)2", "note": "In ωB97M-V the anion lies above the neutral and a free electron, so it's at best metastable. ", "ωB97M-V": -0.66, "PBE0-D3(BJ)": -0.5, "r²SCAN-D4": -0.33, "B2GP-PLYP-D3(BJ)": -0.63}, {"member": "MoO2(Me-amd)2", "note": "MoO2(Me-amd)2⁻ has 1 stretched or broken Mo–N bond (4.29 Å). So this value isn't comparable with an intact ion's.", "ωB97M-V": 0.96, "PBE0-D3(BJ)": 0.87, "r²SCAN-D4": 0.74, "B2GP-PLYP-D3(BJ)": 0.59}], "agreement": {"margin": 0.05, "all methods": {"on_each_member's_sign": {"agree": 3, "disagree": 0}, "on_each_pair's_order": {"agree": 2, "disagree": 1}}, "PBE0-D3(BJ) against ωB97M-V": {"on_each_member's_sign": {"agree": 3, "disagree": 0}, "on_each_pair's_order": {"agree": 3, "disagree": 0}, "mean_difference": 0.0633, "mean_absolute_difference_as_percent_of_the_mean_size": 15.2, "mean_absolute_difference_in_changes_between_members_as_percent_of_their_mean_size": 14.1}, "r²SCAN-D4 against ωB97M-V": {"on_each_member's_sign": {"agree": 3, "disagree": 0}, "on_each_pair's_order": {"agree": 3, "disagree": 0}, "mean_difference": 0.17, "mean_absolute_difference_as_percent_of_the_mean_size": 39.1, "mean_absolute_difference_in_changes_between_members_as_percent_of_their_mean_size": 35.0}, "B2GP-PLYP-D3(BJ) against ωB97M-V": {"on_each_member's_sign": {"agree": 3, "disagree": 0}, "on_each_pair's_order": {"agree": 2, "disagree": 1}, "mean_difference": -0.00667, "mean_absolute_difference_as_percent_of_the_mean_size": 29.6, "mean_absolute_difference_in_changes_between_members_as_percent_of_their_mean_size": 39.0}}}, {"quantity": "the peak of the total cross section for ionisation by electrons, in Å²", "methods_and_checks": ["The binary-encounter-Bethe (BEB) model, on PySCF's Hartree–Fock orbitals with its threshold moved to DFT's ionisation energy, or on G₀W₀'s levels from ωB97X-D3(BJ). Both have core potentials beyond Ne. On 1 measured peak cross section of a transition metal's compound, BEB on Hartree–Fock's levels is off by 0.30 Å² (2.0%), but that is too few to judge."], "members": [{"member": "Mo(Me-amd)2", "BEB on Hartree–Fock's levels": 34.3, "BEB on G₀W₀'s levels": 40.8}, {"member": "MoO(Me-amd)2", "BEB on Hartree–Fock's levels": 34.1, "BEB on G₀W₀'s levels": 40.2}, {"member": "MoO2(Me-amd)2", "BEB on Hartree–Fock's levels": 33.6, "BEB on G₀W₀'s levels": 40.0}], "agreement": {"BEB on G₀W₀'s levels against BEB on Hartree–Fock's levels": {"on_each_member's_sign": {"agree": 3, "disagree": 0}, "on_each_pair's_order": {"agree": 3, "disagree": 0}, "mean_difference": 6.33, "mean_absolute_difference_as_percent_of_the_mean_size": 18.6, "mean_absolute_difference_in_changes_between_members_as_percent_of_their_mean_size": 57.1}}}, {"quantity": "the mean static electronic polarisability, in Å³", "methods_and_checks": ["ωB97M-V without its VV10 term, in PySCF, with all electrons in x2c-TZVPPall and diffuse functions. The polarisability is the electronic part alone, from the dipole in small static fields. The check that follows covers only the members that are marked as within it. On 16 measured polarisabilities (of hydrides, halides, three metallocenes and OsO4), ωB97M-V is off by a mean of 0.31 Å³ (3.6%), which passes the limit of 6% that was set beforehand, as do its trends."], "members": [{"member": "Mo(Me-amd)2", "ωB97M-V": 26.4}, {"member": "MoO(Me-amd)2", "ωB97M-V": 25.1}, {"member": "MoO2(Me-amd)2", "ωB97M-V": 26.1}]}]}